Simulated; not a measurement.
{"formula": "CaMoO4", "space_group": "I4_1/a", "property": "the electronic and static permittivities, Born charges and optical vibrations at Γ", "method": {"name": "the dielectric response, starting from the crystal as relaxed in B3LYP", "program": "our DFT code", "run_in": "B3LYP", "as_run": ["Our DFT code calculated the response to a field and the vibrations at Γ by perturbation theory in B3LYP, for the relaxed crystal. The force constants come from a coarser k-mesh than usual, and are corrected by the change that r²SCAN shows between the two."], "by_quantity": ["birefringence: B3LYP, of the electrons alone, at long wavelengths; in size", "refractive index: B3LYP, of the electrons alone, at long wavelengths"], "in_general": "Perturbation theory gives the electronic permittivity and, except in most magnets, the Born charges. Where it can't take the ground state's functional, another stands in. Harmonic vibrations give the ions' part. Against measurements, r²SCAN's electronic permittivity was typically 5% off (HSE06's 2%), at worst 31% high or 66% low, and the top frequency 3%. Across 120 crystals, r²SCAN's static permittivity was typically 4% off below 20, and 21% above. Our DFT code gives the electrons' response and force constants. A repeat uses VASP. Our own scripts take slopes where runs give only forces or Berry phases, impose symmetry and sum rules, find the modes, and apply Gonze and Lee's formulas."}, "notes": ["Our DFT code calculated the response to a field and the vibrations at Γ by perturbation theory in B3LYP, for the relaxed crystal. The force constants come from a coarser k-mesh than usual, and are corrected by the change that r²SCAN shows between the two."], "values": {"electronic_permittivity": 3.46, "static_permittivity": 11.3, "refractive_index": 1.861, "birefringence": 0.002, "lowest_optical_vibration_at_Γ_in_cm⁻¹": 119, "highest_vibration_at_Γ_without_the_longitudinal_shift_in_cm⁻¹": 903, "highest_vibration_at_Γ_with_the_longitudinal_shift_in_cm⁻¹": 922}, "structure": {"origin_choice": 2, "cell": {"a": 5.286, "c": 11.585}, "sites": [["Ca", "4a", 0, 0.25, 0.125], ["Mo", "4b", 0, 0.25, 0.625], ["O", "16f", 0.1444, 0.0078, 0.7081]], "relaxed_in": "B3LYP", "starting_structure": "a measured one from the Crystallography Open Database"}, "notes_on_the_results": {"notes": ["Electronic permittivity ε∞, with the ions held: 3.47 in the plane of a and b and 3.46 along c, with a mean of 3.46. Well below the gap and above the vibrations, the mean gives a refractive index of 1.861, and the birefringence is 0.002, with the lower index for a field along c.", "Born charges in e, as means over directions: Ca +2.85, Mo +4.51, O −1.84 (principal values −3.31, −1.18 and −1.03).", "Static permittivity, with the ions free and the cell held: 11.9 in the plane of a and b and 10.1 along c, with a mean of 11.3. Of the 7.84 that the ions add to the mean, 4.33 comes from the vibration at 180 cm⁻¹ (kinetic energy 79% Ca, 11% O and 10% Mo), 1.04 from that at 170 cm⁻¹ (76% Ca and 19% Mo) and 0.76 from that at 254 cm⁻¹ (84% O and 12% Mo). The lowest vibration that adds 0.1 or more is at 154 cm⁻¹ (96% O), and adds 0.17. The polar vibrations' mean frequency, weighted by what each adds and taken over inverse squares, is 201 cm⁻¹.", "Optical vibrations at Γ, without the longitudinal shift, run from 119 to 903 cm⁻¹, and number 33. The lowest one's kinetic energy is 73% Mo and 24% O, and the highest one's 100% O. With the field that a long polar wave brings, the highest frequency in any direction is 922 cm⁻¹, and that vibration's kinetic energy is 78% O and 21% Mo."]}, "run_times": {"this_calculation": ["Our DFT code, B3LYP DFPT Γ-point phonons with their ground state (12 atoms, 32 k-points): 4.7 min on 16 vCPUs (Intel Xeon).", "Our DFT code, r²SCAN DFPT Γ-point phonons with their ground state, 2 runs (12 atoms): 2.7 min (32 k-points) and 2.9 min (75 k-points) on 16 vCPUs (Intel Xeon).", "Our DFT code, B3LYP single point (12 atoms, 16 k-points): 30 s on 16 vCPUs (Intel Xeon).", "Our DFT code, B3LYP DFPT permittivity and Born charges with their ground state (12 atoms, 16 k-points): 4.0 min on 16 vCPUs (Intel Xeon).", "Together these used 3.9 vCPU-hours."]}}